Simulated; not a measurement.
{"formula": "Mg4Ag5In", "space_group": "P4/mmm", "property": "plasma frequency and Fermi velocity", "method": {"name": "r²SCAN", "program": "The DFT code and BoltzTraP2 26.3.1", "known_error": "In our tests on 28 metals, its plasma frequencies missed the measured ones by 13% in the median and were mostly too high, most of all in the magnets Fe and FeSn, at 1.7 and 2.6 times the measured."}, "notes": ["BoltzTraP2 interpolated the bands from 1834 irreducible k-points. The sums over the Fermi surface are at 300 K, without spin–orbit coupling. The plasma frequency is Drude's, unscreened. All electrons are taken to have one mean free path λ, which isn't calculated. Correlations that make electrons heavier are left out."], "structure": {"cell": {"a": 3.339, "c": 16.516}, "sites": [["Mg", "2g", 0, 0, 0.0985], ["Mg", "2g", 0, 0, 0.2945], ["Ag", "1c", 0.5, 0.5, 0], ["Ag", "2h", 0.5, 0.5, 0.198], ["Ag", "2h", 0.5, 0.5, 0.391], ["In", "1b", 0, 0, 0.5]], "relaxed_in": "r²SCAN", "starting_structure": "a calculated one, made by putting other elements into a structure from the Materials Project or the Crystallography Open Database and relaxing it with the learned potential PET-OMat"}, "values": {"plasma_frequency_eV": 7.17, "rms_fermi_velocity_1e5_m_per_s": 11.9, "resistivity_times_mean_free_path_1e-16_ohm_m2": 11.9, "lowest_plasma_frequency_eV": 6.43, "highest_plasma_frequency_eV": 7.52, "resistivity_times_mean_free_path_along_best_axis_1e-16_ohm_m2": 10.9, "resistivity_times_mean_free_path_along_worst_axis_1e-16_ohm_m2": 14.4}, "ground_state": {"method": "r²SCAN", "program": "dft", "energy_above_hull_meV_per_atom": 18, "magnetic_order": "none"}, "notes_on_the_results": {"notes": ["The plasma frequency is 7.52 eV in the ab plane and 6.43 along c, with a root mean square of 7.17. On their own k-mesh, these sums have 0.25 states per eV and atom at the Fermi level.", "The resistivity times λ is 10.9 × 10⁻¹⁶ Ω m² in the ab plane and 14.4 along c, with a harmonic mean of 11.9."]}, "run_times": {"this_property": ["r²SCAN single point with band energies (10 atoms, 288 k-points, bands at 56 k-points): 33 s on 4 vCPUs (AMD EPYC).", "r²SCAN single point with band energies, 9 runs (10 atoms, 288 k-points): from 10 s (bands at 128 k-points) to 21 s (bands at 917 k-points) on 16 vCPUs (AMD EPYC), summing to 2.7 min.", "BoltzTraP2, band interpolation and Boltzmann transport, 5 runs (10 atoms, 6 bands): from 11 s (56 irreducible k-points) to 36 s (1,834 irreducible k-points) on 4 vCPUs (AMD EPYC), summing to 87 s.", "Together these used 51 vCPU-minutes."]}}